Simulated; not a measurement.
{"formula": "Ca2Pb", "space_group": "Pnma", "property": "orbital make-up of the electronic states", "method": {"name": "r²SCAN, with Löwdin's projections of the states", "program": "our DFT code", "known_error": "In our tests on 61 crystals, our DFT code and VASP agreed within 0.05 eV on a centre and 1 point on a share nine times in ten, but another choice of orbitals often changes a share by 10 to 60% of itself, and typically moves a centre by 0.1 eV, or by 0.3 for an early metal's d and 0.7 for a metal's p."}, "notes": ["Our DFT code projects the states on free atoms' orbitals, made orthogonal by Löwdin's method, and our own script averages over energy, so counts and shares are approximate.", "A shell's centre is the mean energy of the middle 80% of its filled states, over all its element's atoms, and its marks are the means around their 10% and 90% points. Its count includes its share of the bonds, so a formally empty shell has one too.", "Energies are from the valence-band top, and states are counted down to −17 eV. A shell may have gaps between its marks, so its centre is a mean and needn't be a level. Weight in a distant band can pull a mark far out, and the centre too.", "The shares of the highest filled and the lowest empty state are means over any states that are degenerate with them. Those within 0.3 eV can differ, since a flatter band nearby can outweigh that state.", "The rest of the states lies in shells that aren't named, such as most elements' outer s, or in no orbital, as between the atoms. Most metals' empty p shells aren't projected on, so their neighbours' counts and shares take in part of that weight.", "The empty d shell of Ca is projected on for the shares, and not for the counts.", "The d shell of Ca is wide enough to take in part of the neighbours' states, so its weight in the filled states can be too high.", "These states are calculated without spin–orbit coupling, which would split Pb 6p, and could mix or swap the make-up of the band edges.", "The remaining notes are on the crystal's structure and ground state.", "The ground state's two gaps alone don't show whether spin–orbit coupling has inverted the bands.", "Without spin–orbit coupling, the gap in r²SCAN of a compound of Pb, Bi or Po can be far wider than the real one, as it is in PbTe and Bi₂Te₃.", "With spin–orbit coupling a gap in r²SCAN is usually too narrow, unless the bands are inverted, so it needn't be nearer the real one than the gap without."], "structure": {"cell": {"a": 7.991, "b": 5.111, "c": 9.581}, "sites": [["Ca", "4c", 0.021, 0.25, 0.184], ["Ca", "4c", 0.1575, 0.25, 0.5717], ["Pb", "4c", 0.2507, 0.25, 0.8928]], "relaxed_in": "r²SCAN", "starting_structure": "a calculated one from the Materials Project"}, "values": {"filled_shells": {"Pb 6s": {"electrons_per_atom": 1.8, "centre_eV": -8.44, "lower_mark_eV": -8.7, "upper_mark_eV": -7.3}, "Pb 6p": {"electrons_per_atom": 4.5, "centre_eV": -1.51, "lower_mark_eV": -2.8, "upper_mark_eV": -0.7}}, "shares_within_0.3_eV_of_the_valence_band_top_percent": {"Pb 6p": 60, "Ca 3d": 36, "Pb 6s": 1, "the rest": 3}, "shares_within_0.3_eV_of_the_conduction_band_bottom_percent": {"Ca 3d": 68, "Pb 6p": 5, "the rest": 27}, "shares_of_the_highest_filled_state_percent": {"Pb 6p": 60, "Ca 3d": 38, "the rest": 2}, "shares_of_the_lowest_empty_state_percent": {"Ca 3d": 74, "Pb 6p": 1, "the rest": 24}}, "ground_state": {"method": "r²SCAN", "program": "our DFT code", "energy_above_hull_meV_per_atom": 0, "magnetic_order": "none"}, "run_times": {"this_property": ["Our DFT code, r²SCAN single point with density of states, 2 runs (12 atoms, 72 k-points, 462-point k-mesh for the density of states): 22 to 24 s each on 16 vCPUs (AMD EPYC).", "Of these, the runs added for the analysis of the shells (methods run: r²SCAN) used 5.9 vCPU-minutes.", "Of these, the runs added for the analysis of the band edges (methods run: r²SCAN) used 6.4 vCPU-minutes.", "A calculation may also rest on runs that weren't added for it."]}}